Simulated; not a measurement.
{"formula": "Rb2PdBr3F", "space_group": "Amm2", "property": "band gap", "method": {"name": "HSE06, without phonons or spin–orbit coupling, but for the values that name the coupling", "program": "dft", "known_error": "We have no test on such crystals, and in our tests on nine compounds of Pd, Pt or Ir without moments, none an oxide, fluoride or chloride, HSE06 missed the measured gap by 0.3 eV on average, either way."}, "notes": ["If this gap lies between the filled and the empty d levels of Pd, excitations within that shell can absorb light far below it.", "Coordinates of k are in the reciprocal axes of the conventional cell."], "structure": {"cell": {"a": 4.163, "b": 9.128, "c": 11.007}, "sites": [["Rb", "4d", 0, 0.2057, 0], ["Pd", "2b", 0.5, 0, 0.2457], ["Br", "2b", 0.5, 0, 0.4632], ["Br", "4e", 0.5, 0.2309, 0.7448], ["F", "2b", 0.5, 0, 0.0594]], "relaxed_in": "r²SCAN+rVV10", "starting_structure": "a calculated one, made by putting other elements into a structure from the Materials Project or the Crystallography Open Database and relaxing it with the learned potential PET-OMat"}, "values": {"band_gap_eV": 2.55, "gap_type": "direct", "valence_top_at": "zone-boundary point k = (0, 0, 1)", "conduction_bottom_at": "zone-boundary point k = (0, 0, 1)", "least_direct_gap_eV": 2.55, "band_gap_with_spin_orbit_eV": 2.49}, "ground_state": {"method": "r²SCAN+rVV10", "program": "dft", "energy_above_hull_meV_per_atom": 11, "band_gap_eV": 1.37, "magnetic_order": "none"}, "notes_on_the_results": {"notes": ["The gap with spin–orbit coupling is HSE06's, less the 0.06 eV that the coupling takes from the gap in r²SCAN on this structure."]}, "run_times": {"this_property": ["HSE06 single point with band energies (7 atoms, 105 k-points, bands at 7 k-points): 17 s on 16 vCPUs (Intel Xeon).", "r²SCAN single point, 2 runs (7 atoms): 8 s (48 k-points) and 16 s (192 k-points) on 4 vCPUs (Intel Xeon).", "r²SCAN single point with band energies, 2 runs (7 atoms, 48 k-points): 11 s (bands at 27 k-points) and 32 s (bands at 76 k-points) on 4 vCPUs (Intel Xeon).", "r²SCAN+SOC single point with band energies (7 atoms, 48 k-points, with a search for the band edges over many further k-points): 23 s on 16 vCPUs (Intel Xeon).", "Together these used 15 vCPU-minutes.", "Of these, the runs added for a study of the band edges with spin–orbit coupling (methods run: r²SCAN, r²SCAN+SOC) used 11 vCPU-minutes.", "A calculation may also rest on runs that weren't added for it."]}}